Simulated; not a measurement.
{"formula": "V2MoFe", "space_group": "P4/mmm", "property": "optical response and colour of a metal", "method": {"name": "r²SCAN", "program": "dft", "known_error": "In our tests on 21 metals, its reflectance near 633 nm missed the measured one by 4 percentage points in the median, but by 19 to 28 in copper, TiN and AuAl₂, and in an earlier test by 38 in VN."}, "notes": ["The spectrum is that of independent particles, without local fields or spin–orbit coupling. The free electrons' damping isn't calculated, but taken as 0.1 eV. The transitions between bands are smeared by 0.1 eV, and their lifetimes, which would smooth peaks and dips, are left out.", "A reflectance is a flat surface's at normal incidence, and the colour is that of its mirror reflection in daylight. They and ε are means over polarisations. The film is free-standing and has that mean ε, and the sunlight is AM1.5G. The sphere is far smaller than the wavelength, and a value for a range is a mean over photon energy. The dip is the lowest clear local minimum from 390 to 750 nm, and its place is only rough.", "These are the figures of the magnetic order that is given, and can change much with that order. The plasma energy and colour can be far off if the moments are false.", "The lowest plasmon is taken as the first energy at which ε₁ rises through zero with an ε₂ under 2, or under 5 if that zero is sharp. The strongest peak of energy loss can lie far higher. Over 8 eV ε₁ often grazes zero, so the plasmon can be many eV wide, and another zero could have counted. Its energy hasn't been tested against measurement.", "The remaining notes are on the crystal's structure and ground state.", "r²SCAN puts the magnetic metals Cr, Fe and Co too low in energy beside many of their compounds, so one that has been made can seem unstable, most of all where that element is among its competing phases.", "r²SCAN can give a metal moments that are too large, or that the real one lacks, and can choose the wrong order."], "values": {"unscreened_plasma_energy_of_free_electrons_eV": 5.18, "least_unscreened_plasma_energy_over_polarisations_eV": 5.06, "polarisation_of_plasmon_and_onset": "none, as they are those of the mean ε", "lowest_plasmon_eV": 12.64, "interband_onset_eV": null, "reflectance_percent": {"450 nm": 59, "550 nm": 61, "633 nm": 59, "650 nm": 58}, "permittivity_at_633_nm": {"ε1": 7.9, "ε2": 33}, "dip_in_reflectance": {"wavelength_nm": 740, "reflectance_percent": 56}, "interband_ε2": {"0.5 eV": 52, "0.75 eV": 48, "1 eV": 43, "1.25 eV": 33, "1.5 eV": 29, "2 eV": 33, "3 eV": 22, "5 eV": 12}, "colour_CIELAB": {"L*": 82, "a*": -2, "b*": 1, "C*": 2}, "sunlight_absorbed_by_an_opaque_piece_percent": 38, "daylight_through_a_10_nm_film_percent": 12, "width_of_hyperbolic_range_eV": 0.0, "absorption_of_a_small_sphere_in_water_um2_per_um3": {"400 to 700 nm": 9.2, "700 to 1350 nm": 4.1}, "mean_interband_ε2_from_800_to_2500_nm": 40}, "structure": {"cell": {"a": 3.028, "c": 5.908}, "sites": [["V", "2g", 0, 0, 0.2547], ["Mo", "1c", 0.5, 0.5, 0], ["Fe", "1d", 0.5, 0.5, 0.5]], "relaxed_in": "r²SCAN", "starting_structure": "a calculated one from the Alexandria database"}, "ground_state": {"method": "r²SCAN", "program": "dft", "energy_above_hull_meV_per_atom": 45, "magnetic_order": "ferrimagnetic"}, "notes_on_the_results": {"notes": ["The free electrons' plasma energy is 5.18 eV (5.2 across c and 5.1 along c). The mean ε₁ first rises through zero at 1.33 eV, but with an ε₂ of 32 that is too damped to count as a plasmon. The lowest zero that is sharp, or has little loss, is the plasmon at 12.64 eV.", "The mean ε₂ of the transitions between bands is already over 1 at 0.3 eV, the lowest energy that is looked at, so no onset is given. A clear window, in which it stays under 1 just above the plasmon, is looked for only where the plasmon lies under 5 eV.", "At 633 nm, depending on the polarisation, it reflects 59% across c and 57% along c, a contrast of 2 points.", "The absorption of a small sphere of it in water has no strong, clear peak between 0.5 and 5 eV, but rises to 35 μm² per μm³ by 5 eV. The sphere's plasmon needs ε₁ near −3.5 and a small ε₂.", "From 2.33 eV to 3.29 eV, ε₁ is negative for one polarisation and positive for another. But to count as hyperbolic it has to be larger in size than ε₂ in both, and no such range is 0.05 eV wide. Within that stretch it comes nearest at 3.03 eV, where ε is −1.4 + 21i across c and 1.6 + 24i along c.", "The remaining notes are on the crystal's structure and ground state.", "Another structure of this formula, one built by analogy with a form of V₂CrFe, in space group Fm-3m, lies 13 meV per atom below the crystal."]}, "run_times": {"this_property": ["r²SCAN single point with independent-particle optics (4 atoms, 3,872 k-points, 968-point k-mesh for the optics, 68 bands, k·p interpolation between the k-points, spin-polarised): 1.9 min on 4 vCPUs (Intel Xeon)."]}}